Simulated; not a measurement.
{"formula": "Sr2CuRhO5", "space_group": "Cmc2_1", "property": "refractive index and optical absorption", "method": {"name": "r²SCAN by independent particles, moved to HSE06's gap, without excitons, local fields, phonons or spin–orbit coupling", "program": "dft", "known_error": "We have no test on magnets, and in our tests on 54 other crystals with direct gaps over 1.2 eV, it missed the refractive index measured below the gap by 3% on average."}, "notes": ["The onsets share the error of HSE06's gap. In our tests on 44 magnetic insulators of 3d metals, HSE06 missed the measured gap, mostly an edge of absorption, by 0.7 eV on average, and was usually too wide.", "The remaining notes are on the crystal's structure and ground state.", "r²SCAN binds monovalent Cu in oxides too weakly against divalent Cu and the metal, by about 0.1 eV for each Cu atom in our test against measurement. So it makes Cu₂O unstable against CuO and Cu, though the real one is stable.", "r²SCAN can choose the wrong magnetic order, or give one to a crystal that really has none."], "caution": "Some of these results are doubtful; see the notes after them.", "structure": {"cell": {"a": 3.322, "b": 14.542, "c": 9.626}, "sites": [["Sr", "4a", 0, 0.1221, 0], ["Sr", "4a", 0, 0.1254, 0.3988], ["Cu", "4a", 0, 0.4616, 0.2291], ["Rh", "4a", 0, 0.2124, 0.6943], ["O", "4a", 0, 0.0725, 0.6745], ["O", "4a", 0, 0.2894, 0.0644], ["O", "4a", 0, 0.293, 0.3238], ["O", "4a", 0, 0.3476, 0.6968], ["O", "4a", 0, 0.4958, 0.4152]], "relaxed_in": "r²SCAN", "starting_structure": "a calculated one from the Alexandria database"}, "values": {"refractive_index_at_long_wavelengths": 2.99, "electronic_permittivity": 8.91, "refractive_index_at_589_nm": 2.18, "refractive_index_at_589_nm_by_polarisation": {"along a": 2.01, "along b": 2.41, "along c": 2.56}, "birefringence_at_long_wavelengths": 0.933, "birefringence_at_589_nm": 0.652, "abbe_number": null, "onset_of_direct_absorption_at_1_per_μm_eV": 1.46, "onset_above_band_gap_eV": 0.12, "onset_of_direct_absorption_at_10_per_μm_eV": 1.49, "direct_absorption_at_589_nm_per_μm": 34, "efficiency_of_an_ideal_solar_cell_0.5_μm_thick_by_direct_absorption_percent": 29.1}, "ground_state": {"method": "r²SCAN", "program": "dft", "energy_above_hull_meV_per_atom": 87, "magnetic_order": "antiferromagnetic"}, "notes_on_the_results": {"notes": ["Every transition is moved up by 1.21 eV, which makes the least direct gap 1.46 eV, as in HSE06. The band gap in HSE06 is 1.34 eV, and without phonons nothing is absorbed between the two.", "The transition across r²SCAN's least direct gap is forbidden or nearly so: its Kane energy 2|p|²/m is under 0.01 eV. No transition at that point up to 3.0 eV higher has a mean Kane energy of 1 eV. But absorption is strong just above that gap, so the transition across the least direct gap doesn't describe the edge.", "Up to 8 eV, the mean ε₂, smoothed by 0.1 eV, has peaks of 15 at 1.6 eV, 6.9 at 5.2 eV and 3.9 at 7.5 eV.", "Light of 589 nm lies above the direct gap, so the index there is the real part of a complex one, which we haven't tested and which can change fast with the wavelength. The mean index doesn't rise from 656 nm to 486, where it is 2.69 and 1.78, so it has no Abbe number.", "Sunlight (AM1.5G) offers 35.1 mA/cm² above the band gap of 1.34 eV, of which a film 500 nm thick on a mirror, with no reflection at its front, absorbs 30.5 by direct transitions. With only the radiative loss of a perfect absorber with that gap, a film's efficiency would be 29.1%. That is as uncertain as the absorption near the edge.", "The shift exceeds the gap that it corrects, so the strength of the absorption near the edge is uncertain. Where that absorption is strong, the index is uncertain too, even at long wavelengths. In a magnet one shift for all transitions is crude, and those within an ion's own shell, which colour many such crystals, are missing. Its magnetic order, with its orbitals, has less symmetry than the given structure, and so adds to any difference between polarisations. Domains, or warmth, would average that part out.", "The order of its spins splits polarisations that the given structure makes alike, so the spread of the onsets is unsure, and the birefringence may owe something to that order.", "HSE06 can hold up moments and open a false gap in a compound of a 4d or 5d metal that is really a metal, as many ruthenates and molybdates are.", "The remaining notes are on the crystal's structure and ground state.", "In its magnetic order, a distortion strains the crystal by up to 0.2% and shifts atoms by up to 0.04 Å, which is averaged out in the structure that is given.", "Without a U, the gap in r²SCAN of a compound with moments on an open d shell can be several times too narrow.", "The ground state leaves out spin–orbit coupling, which is strong on Rh, and can change or remove the moments, and with them the order and any gap."]}, "run_times": {"this_property": ["HSE06 single point with band energies (36 atoms, 20 k-points, bands at 9 k-points, spin-polarised): 2.5 min on 32 vCPUs (AMD EPYC).", "r²SCAN single point with independent-particle optics, 2 runs (36 atoms, 240 k-points, spin-polarised): 5.1 min (1 k-point for the optics, 101 empty bands) and 1.8 h (162 empty bands, k·p interpolation between the k-points) on 16 vCPUs (AMD EPYC).", "Together these used 32 vCPU-hours."]}}